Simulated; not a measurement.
{"material": "amorphous AlTaO₄ on GaAs", "family": "amorphous insulators on silicon, germanium and other cubic channels", "design": {"channel": "GaAs", "host": "Al", "guest": "Ta", "share": 0.5, "nitrogen": 0}, "what": "one periodic stack of amorphous AlTaO₄ and GaAs(001), with two interfaces", "formula": "Al23Ga48Ta23As40O104", "method": "A stack is periodic, with two abrupt interfaces on GaAs(001), and has no native oxide, interlayer, hydrogen or fixed charge. Both of the channel's faces end in Ga. The insulator has just enough extra anions to take the electrons of the faces' cut bonds. The insulator was melted and quenched between the faces by the learned potential PET-MAD, with every mass set to 25 u, under restraints that keep the channel whole, its back bonds free of anions, the anions apart and the film unpolarised. Then r²SCAN relaxed it for up to about eight steps at one k-point, with the channel's inner planes held, and lined up the two sides by the potentials at their atoms. The insulator's edges are medians over 6 cells of the glass alone, which PET-MAD quenched and r²SCAN relaxed. They are from PBE0 with 1/ε∞ of exact exchange, in one snapshot of PET-MAD's zero-point and 300 K vibrations. The channel's edges are HSE06's at r²SCAN's lattice, with the valence edge raised as spin–orbit coupling raises r²SCAN's. The code is our DFT code, but for the channel's lattice and spin–orbit shift and the glass's ε∞, which are VASP's.", "check_against_measurements": {"summary": "This method failed its check, against internal photoemission from one group on 12 channels and photoemission from seven groups on silicon. Between channels, a change in the insulator's conduction edge over the channel's valence edge was 0.68 eV off (root mean square), where 0.5 was allowed and predicting no change gives 0.70. A change of insulator was 0.69 eV off for electrons, against 0.64, and 0.87 for holes, against 0.92. Without silica, both were about twice as far off as predicting no change. Against internal photoemission, the conduction edges of insulators other than silica lay 0.5 eV too low on silicon, on average, and 0.5 eV too high on germanium. Barriers for holes were 0.7 eV too high on average, and Al₂O₃'s and HfO₂'s on silicon 0.9 to 2.3 eV too high. Nine of the alloy channels weren't compared, SiGe among them. The channel's gap, which the barrier for electrons subtracts, is unchecked, as are the density, the permittivity and the bonds.", "properties": {}}, "caveats": ["The potential feels no long-range field, and it sets where the ions near the interface end up, and so the interface's dipole. Melting eight pairs again in r²SCAN moved their mean barriers by up to 0.7 eV, and the standard errors leave that out.", "A stack has a gap if r²SCAN gives it over 0.3 eV at its one k-point. The others are averaged in, and the mean is unsound if they are the majority.", "By our own rule, a cell is partly crystallised if its cations' strongest Bragg peak is over half a perfect crystal's. Glassy ones have 0.15 to 0.4 of it, and some lie between.", "The hybrid's gaps of these glasses can miss those of real films by about 2 eV either way. Silica's is 9.9 eV against a measured 8.9 (Afanas'ev and Stesmans, 2000)."], "against_photoemission": "This very pair wasn't compared. In the check's Al₂O₃ on GaAs, the insulator's conduction edge over the channel's valence edge is 0.12 eV below one group's measured value, and the barrier for holes is 1.19 eV above what follows from that group's gap of the insulator. In the check's AlLaO₃ on GaAs, the insulator's conduction edge over the channel's valence edge is 0.48 eV above one group's measured value, and the barrier for holes is 0.13 eV below what follows from that group's gap of the insulator. This design may miss by another amount.", "this_stack": {"electron_barrier_ev": 1.58, "hole_barrier_ev": 3.55, "r2scan_gap_at_one_k_point_ev": 1.716}, "mean_of_all_stacks": {"electron_barrier_ev": 1.61, "hole_barrier_ev": 3.52, "percent_with_a_gap": 100.0}, "partly_crystallised": false, "strongest_bragg_peak_of_the_cations": 0.21, "mean_atom_of_the_channel_faces": {"bonds_to_insulator_anions": 2.125, "bonds_to_insulator_cations": 0.062, "bonds_along_the_face": 0.0, "share_with_under_four_bonds": 0.0}, "largest_force_left_ev_angstrom": 0.515, "quench_ps": 13.8, "structure_from_learned_potential": {"lattice_angstrom": [[11.336, 0.0, 0.0], [0.0, 11.336, 0.0], [0.0, 0.0, 33.656]], "sites_fractional": [["Ga", 0.9841, 0.9654, 0.4228], ["Ga", 0.2782, 0.2585, 0.4072], ["Ga", 0.0127, 0.5131, 0.4155], ["Ga", 0.2308, 0.7377, 0.4175], ["Ga", 0.5276, 0.9924, 0.4332], ["Ga", 0.7282, 0.2129, 0.431], ["Ga", 0.4841, 0.4686, 0.427], ["Ga", 0.7666, 0.7761, 0.4202], ["As", 0.1257, 0.3751, 0.3758], ["As", 0.3966, 0.1169, 0.3751], ["As", 0.1248, 0.876, 0.3762], ["As", 0.3831, 0.6221, 0.3836], ["As", 0.632, 0.3691, 0.3854], ["As", 0.8771, 0.1224, 0.385], ["As", 0.6246, 0.8818, 0.3795], ["As", 0.8729, 0.6302, 0.3788], ["Ga", 0.9955, 0.2466, 0.3378], ["Ga", 0.2553, 0.0062, 0.3362], ["Ga", 0.9992, 0.7497, 0.3357], ["Ga", 0.2554, 0.5042, 0.3371], ["Ga", 0.5066, 0.2562, 0.3367], ["Ga", 0.7515, 0.0051, 0.3385], ["Ga", 0.5015, 0.7516, 0.3387], ["Ga", 0.7478, 0.4987, 0.3392], ["As", 0.125, 0.125, 0.2947], ["As", 0.375, 0.375, 0.2947], ["As", 0.125, 0.625, 0.2947], ["As", 0.375, 0.875, 0.2947], ["As", 0.625, 0.125, 0.2947], ["As", 0.875, 0.375, 0.2947], ["As", 0.625, 0.625, 0.2947], ["As", 0.875, 0.875, 0.2947], ["Ga", 0.0, 0.0, 0.2526], ["Ga", 0.25, 0.25, 0.2526], ["Ga", 0.0, 0.5, 0.2526], ["Ga", 0.25, 0.75, 0.2526], ["Ga", 0.5, 0.0, 0.2526], ["Ga", 0.75, 0.25, 0.2526], ["Ga", 0.5, 0.5, 0.2526], ["Ga", 0.75, 0.75, 0.2526], ["As", 0.125, 0.375, 0.2105], ["As", 0.375, 0.125, 0.2105], ["As", 0.125, 0.875, 0.2105], ["As", 0.375, 0.625, 0.2105], ["As", 0.625, 0.375, 0.2105], ["As", 0.875, 0.125, 0.2105], ["As", 0.625, 0.875, 0.2105], ["As", 0.875, 0.625, 0.2105], ["Ga", 0.0, 0.25, 0.1684], ["Ga", 0.25, 0.0, 0.1684], ["Ga", 0.0, 0.75, 0.1684], ["Ga", 0.25, 0.5, 0.1684], ["Ga", 0.5, 0.25, 0.1684], ["Ga", 0.75, 0.0, 0.1684], ["Ga", 0.5, 0.75, 0.1684], ["Ga", 0.75, 0.5, 0.1684], ["As", 0.125, 0.125, 0.1263], ["As", 0.375, 0.375, 0.1263], ["As", 0.125, 0.625, 0.1263], ["As", 0.375, 0.875, 0.1263], ["As", 0.625, 0.125, 0.1263], ["As", 0.875, 0.375, 0.1263], ["As", 0.625, 0.625, 0.1263], ["As", 0.875, 0.875, 0.1263], ["Ga", 0.0035, 0.9982, 0.0861], ["Ga", 0.2491, 0.2483, 0.0839], ["Ga", 0.9974, 0.5025, 0.0824], ["Ga", 0.247, 0.7533, 0.0839], ["Ga", 0.4973, 0.0052, 0.082], ["Ga", 0.7489, 0.255, 0.0833], ["Ga", 0.5026, 0.5, 0.0865], ["Ga", 0.7437, 0.7576, 0.0842], ["As", 0.1232, 0.3694, 0.0412], ["As", 0.373, 0.1334, 0.0382], ["As", 0.1262, 0.8835, 0.0408], ["As", 0.3868, 0.6326, 0.0469], ["As", 0.6259, 0.3904, 0.0406], ["As", 0.8868, 0.1283, 0.0455], ["As", 0.6174, 0.8759, 0.0402], ["As", 0.8687, 0.6386, 0.0409], ["Ga", 0.0313, 0.2131, 0.9983], ["Ga", 0.2566, 0.9978, 0.9946], ["Ga", 0.9668, 0.7928, 0.0021], ["Ga", 0.2723, 0.4911, 0.0113], ["Ga", 0.4742, 0.2955, 0.0007], ["Ga", 0.7606, 0.0014, 0.0079], ["Ga", 0.4936, 0.7427, 0.9938], ["Ga", 0.7201, 0.5472, 0.9984], ["Ta", 0.2808, 0.8003, 0.6546], ["Al", 0.5236, 0.0051, 0.5293], ["Ta", 0.5958, 0.3421, 0.7767], ["O", 0.9842, 0.5682, 0.895], ["Al", 0.5211, 0.8873, 0.5994], ["O", 0.3849, 0.4178, 0.9762], ["O", 0.985, 0.5829, 0.5054], ["O", 0.031, 0.7401, 0.9553], ["O", 0.7449, 0.621, 0.8964], ["O", 0.893, 0.1555, 0.7394], ["Ta", 0.1089, 0.6148, 0.9342], ["O", 0.0323, 0.4969, 0.9653], ["Ta", 0.0551, 0.1103, 0.7314], ["O", 0.1904, 0.9861, 0.533], ["O", 0.0427, 0.8022, 0.5218], ["O", 0.1458, 0.4182, 0.5847], ["O", 0.384, 0.5415, 0.5896], ["Ta", 0.9193, 0.4077, 0.9335], ["O", 0.3241, 0.6449, 0.6659], ["Ta", 0.8384, 0.9681, 0.9217], ["O", 0.7197, 0.2603, 0.8101], ["O", 0.5758, 0.7478, 0.8767], ["O", 0.8428, 0.6233, 0.8171], ["O", 0.0304, 0.7535, 0.8498], ["O", 0.6324, 0.9259, 0.6337], ["Ta", 0.8188, 0.2412, 0.852], ["O", 0.6538, 0.7169, 0.4549], ["O", 0.4812, 0.6653, 0.5237], ["O", 0.9638, 0.6857, 0.7457], ["Al", 0.3617, 0.1492, 0.87], ["O", 0.5638, 0.4242, 0.8242], ["O", 0.2396, 0.1976, 0.4639], ["O", 0.117, 0.6227, 0.4409], ["Al", 0.2733, 0.3437, 0.4837], ["Al", 0.0912, 0.2762, 0.5807], ["O", 0.6001, 0.1299, 0.4452], ["O", 0.6442, 0.9528, 0.9137], ["O", 0.5363, 0.7407, 0.7317], ["O", 0.5814, 0.9743, 0.8254], ["O", 0.7434, 0.0849, 0.9595], ["O", 0.224, 0.6091, 0.5331], ["Ta", 0.5356, 0.9026, 0.8733], ["O", 0.3723, 0.8829, 0.6894], ["Al", 0.0428, 0.3337, 0.794], ["O", 0.7456, 0.5889, 0.7363], ["O", 0.419, 0.9601, 0.7647], ["O", 0.2437, 0.844, 0.8092], ["Ta", 0.8738, 0.6741, 0.8681], ["O", 0.9859, 0.2361, 0.617], ["O", 0.4329, 0.7733, 0.6176], ["O", 0.5879, 0.8691, 0.5531], ["O", 0.9347, 0.7102, 0.6605], ["O", 0.1544, 0.381, 0.8268], ["O", 0.0071, 0.9262, 0.6139], ["O", 0.524, 0.4822, 0.4799], ["O", 0.3917, 0.8654, 0.9801], ["Ta", 0.1708, 0.829, 0.8583], ["O", 0.0906, 0.0915, 0.6771], ["O", 0.387, 0.0748, 0.5128], ["O", 0.2565, 0.493, 0.9019], ["Ta", 0.7129, 0.9899, 0.6754], ["Al", 0.2808, 0.9805, 0.7893], ["O", 0.8265, 0.8851, 0.692], ["O", 0.8553, 0.8943, 0.976], ["O", 0.539, 0.2113, 0.9598], ["O", 0.5616, 0.5823, 0.6624], ["Al", 0.3765, 0.5326, 0.9359], ["O", 0.2253, 0.1758, 0.8938], ["Ta", 0.2054, 0.3496, 0.8779], ["Ta", 0.2625, 0.0355, 0.4788], ["O", 0.143, 0.1254, 0.9728], ["O", 0.5195, 0.4713, 0.7451], ["Ta", 0.9758, 0.8052, 0.7093], ["Ta", 0.1316, 0.6858, 0.4967], ["Al", 0.8722, 0.5763, 0.7679], ["O", 0.2151, 0.7331, 0.9051], ["O", 0.6557, 0.0878, 0.5307], ["O", 0.2302, 0.9477, 0.9424], ["O", 0.3569, 0.9748, 0.4401], ["O", 0.4371, 0.0059, 0.5793], ["Al", 0.8665, 0.3098, 0.7371], ["Al", 0.5946, 0.637, 0.9152], ["Ta", 0.6212, 0.1387, 0.9206], ["Ta", 0.9759, 0.4038, 0.5017], ["O", 0.1362, 0.9779, 0.8721], ["O", 0.1664, 0.6843, 0.6085], ["Al", 0.1394, 0.06, 0.9207], ["O", 0.7758, 0.4175, 0.623], ["O", 0.3741, 0.8772, 0.8842], ["Ta", 0.0157, 0.7589, 0.6163], ["Al", 0.1101, 0.0398, 0.6288], ["O", 0.358, 0.078, 0.824], ["Al", 0.5261, 0.3832, 0.8721], ["O", 0.244, 0.5919, 0.9681], ["O", 0.3868, 0.3056, 0.8694], ["O", 0.084, 0.0016, 0.4676], ["O", 0.8401, 0.4646, 0.5397], ["O", 0.4317, 0.6849, 0.9376], ["Ta", 0.4708, 0.4949, 0.5322], ["O", 0.1796, 0.0564, 0.7633], ["Al", 0.4402, 0.6192, 0.6317], ["O", 0.8773, 0.8666, 0.4452], ["Ta", 0.5926, 0.5936, 0.7173], ["O", 0.8058, 0.2381, 0.4825], ["Ta", 0.849, 0.2811, 0.6419], ["O", 0.1272, 0.8108, 0.6796], ["O", 0.9983, 0.268, 0.5357], ["O", 0.848, 0.8371, 0.8881], ["O", 0.7847, 0.104, 0.8846], ["Al", 0.4924, 0.0629, 0.7952], ["O", 0.9245, 0.6816, 0.5805], ["O", 0.961, 0.2364, 0.8258], ["O", 0.5473, 0.9145, 0.4841], ["O", 0.6237, 0.6529, 0.9703], ["O", 0.4807, 0.0812, 0.894], ["O", 0.927, 0.4253, 0.7712], ["O", 0.348, 0.3782, 0.4388], ["O", 0.9052, 0.3425, 0.6878], ["O", 0.5149, 0.2006, 0.7747], ["Ta", 0.8034, 0.1504, 0.5296], ["Al", 0.224, 0.5488, 0.5824], ["Ta", 0.6051, 0.7604, 0.5059], ["O", 0.178, 0.1422, 0.5919], ["O", 0.7607, 0.1425, 0.6586], ["O", 0.2384, 0.9419, 0.6188], ["O", 0.7775, 0.2469, 0.5747], ["O", 0.7857, 0.4688, 0.9573], ["O", 0.0881, 0.2665, 0.7505], ["Al", 0.7401, 0.3991, 0.5731], ["O", 0.0682, 0.3426, 0.9049], ["O", 0.2371, 0.7911, 0.4707], ["Al", 0.8668, 0.621, 0.5379], ["O", 0.5982, 0.438, 0.5597], ["O", 0.742, 0.6992, 0.5282], ["Al", 0.0407, 0.9556, 0.5165], ["O", 0.1354, 0.4087, 0.4901], ["O", 0.7153, 0.3407, 0.7386], ["Al", 0.4824, 0.8848, 0.7253], ["O", 0.355, 0.3777, 0.5256], ["O", 0.9282, 0.4108, 0.4493], ["O", 0.5998, 0.9839, 0.7141], ["O", 0.9246, 0.2711, 0.9624], ["Al", 0.3303, 0.8211, 0.9328], ["O", 0.0026, 0.9397, 0.738], ["O", 0.9145, 0.0285, 0.5326], ["O", 0.8428, 0.3746, 0.8824], ["O", 0.632, 0.273, 0.8873], ["O", 0.9822, 0.0354, 0.9225], ["Al", 0.2822, 0.0279, 0.5749], ["O", 0.5118, 0.4991, 0.907]]}, "structure_after_r2scan": {"lattice_angstrom": [[11.336, 0.0, 0.0], [0.0, 11.336, 0.0], [0.0, 0.0, 33.656]], "sites_fractional": [["Ga", 0.991, 0.9598, 0.4218], ["Ga", 0.2802, 0.253, 0.4066], ["Ga", 0.0126, 0.5049, 0.4133], ["Ga", 0.2329, 0.7276, 0.4157], ["Ga", 0.5388, 0.986, 0.4362], ["Ga", 0.7363, 0.2123, 0.4296], ["Ga", 0.4831, 0.4644, 0.4257], ["Ga", 0.7719, 0.7719, 0.4205], ["As", 0.1283, 0.3691, 0.3748], ["As", 0.3989, 0.1112, 0.3759], ["As", 0.1296, 0.8711, 0.3757], ["As", 0.3854, 0.6171, 0.3822], ["As", 0.6329, 0.3653, 0.3849], ["As", 0.8826, 0.1185, 0.3847], ["As", 0.6285, 0.8775, 0.3804], ["As", 0.874, 0.6269, 0.3784], ["Ga", 0.9951, 0.2447, 0.3371], ["Ga", 0.256, 0.0059, 0.336], ["Ga", 0.9987, 0.7486, 0.3357], ["Ga", 0.2552, 0.5022, 0.3365], ["Ga", 0.5049, 0.2534, 0.3369], ["Ga", 0.752, 0.0038, 0.3388], ["Ga", 0.5021, 0.7512, 0.3386], ["Ga", 0.747, 0.4973, 0.3389], ["As", 0.125, 0.125, 0.2947], ["As", 0.375, 0.375, 0.2947], ["As", 0.125, 0.625, 0.2947], ["As", 0.375, 0.875, 0.2947], ["As", 0.625, 0.125, 0.2947], ["As", 0.875, 0.375, 0.2947], ["As", 0.625, 0.625, 0.2947], ["As", 0.875, 0.875, 0.2947], ["Ga", 0.0, 0.0, 0.2526], ["Ga", 0.25, 0.25, 0.2526], ["Ga", 0.0, 0.5, 0.2526], ["Ga", 0.25, 0.75, 0.2526], ["Ga", 0.5, 0.0, 0.2526], ["Ga", 0.75, 0.25, 0.2526], ["Ga", 0.5, 0.5, 0.2526], ["Ga", 0.75, 0.75, 0.2526], ["As", 0.125, 0.375, 0.2105], ["As", 0.375, 0.125, 0.2105], ["As", 0.125, 0.875, 0.2105], ["As", 0.375, 0.625, 0.2105], ["As", 0.625, 0.375, 0.2105], ["As", 0.875, 0.125, 0.2105], ["As", 0.625, 0.875, 0.2105], ["As", 0.875, 0.625, 0.2105], ["Ga", 0.0, 0.25, 0.1684], ["Ga", 0.25, 0.0, 0.1684], ["Ga", 0.0, 0.75, 0.1684], ["Ga", 0.25, 0.5, 0.1684], ["Ga", 0.5, 0.25, 0.1684], ["Ga", 0.75, 0.0, 0.1684], ["Ga", 0.5, 0.75, 0.1684], ["Ga", 0.75, 0.5, 0.1684], ["As", 0.125, 0.125, 0.1263], ["As", 0.375, 0.375, 0.1263], ["As", 0.125, 0.625, 0.1263], ["As", 0.375, 0.875, 0.1263], ["As", 0.625, 0.125, 0.1263], ["As", 0.875, 0.375, 0.1263], ["As", 0.625, 0.625, 0.1263], ["As", 0.875, 0.875, 0.1263], ["Ga", 0.0033, 0.9984, 0.0857], ["Ga", 0.2476, 0.2482, 0.0837], ["Ga", 0.9974, 0.5006, 0.0824], ["Ga", 0.2475, 0.7523, 0.0839], ["Ga", 0.4956, 0.0047, 0.0825], ["Ga", 0.7485, 0.2549, 0.0831], ["Ga", 0.5024, 0.4996, 0.0859], ["Ga", 0.7444, 0.7553, 0.0848], ["As", 0.1196, 0.366, 0.04], ["As", 0.3683, 0.1285, 0.0379], ["As", 0.1247, 0.8801, 0.0401], ["As", 0.3841, 0.6299, 0.0455], ["As", 0.6229, 0.3867, 0.0394], ["As", 0.8836, 0.1264, 0.0445], ["As", 0.6131, 0.8701, 0.0412], ["As", 0.865, 0.6328, 0.0411], ["Ga", 0.0273, 0.2091, 0.9967], ["Ga", 0.2491, 0.9955, 0.9928], ["Ga", 0.9642, 0.7854, 0.0033], ["Ga", 0.2691, 0.4874, 0.0101], ["Ga", 0.4683, 0.29, 0.0007], ["Ga", 0.7557, 0.994, 0.0096], ["Ga", 0.4942, 0.739, 0.9932], ["Ga", 0.715, 0.5446, 0.9977], ["Ta", 0.2971, 0.7918, 0.6521], ["Al", 0.5386, 0.9975, 0.533], ["Ta", 0.5964, 0.3258, 0.7751], ["O", 0.9766, 0.562, 0.8941], ["Al", 0.5493, 0.883, 0.6039], ["O", 0.3804, 0.4116, 0.9751], ["O", 0.9895, 0.5604, 0.5016], ["O", 0.0258, 0.7276, 0.9566], ["O", 0.7363, 0.6128, 0.894], ["O", 0.8714, 0.0642, 0.7137], ["Ta", 0.1045, 0.6078, 0.9329], ["O", 0.0355, 0.4807, 0.962], ["Ta", 0.0429, 0.0658, 0.7239], ["O", 0.1961, 0.9642, 0.5325], ["O", 0.0443, 0.7822, 0.5184], ["O", 0.1555, 0.3985, 0.583], ["O", 0.3938, 0.5301, 0.5882], ["Ta", 0.9139, 0.3997, 0.9318], ["O", 0.339, 0.6365, 0.664], ["Ta", 0.8314, 0.9566, 0.9238], ["O", 0.7052, 0.2336, 0.8118], ["O", 0.5681, 0.7385, 0.8736], ["O", 0.8404, 0.6189, 0.8158], ["O", 0.0259, 0.749, 0.8495], ["O", 0.6562, 0.9154, 0.6401], ["Ta", 0.7999, 0.2287, 0.8554], ["O", 0.6638, 0.7143, 0.4568], ["O", 0.4974, 0.6582, 0.5259], ["O", 0.9737, 0.6573, 0.7433], ["Al", 0.3544, 0.1383, 0.8679], ["O", 0.5631, 0.4082, 0.8226], ["O", 0.2528, 0.1863, 0.4652], ["O", 0.1194, 0.6113, 0.4379], ["Al", 0.2744, 0.336, 0.4829], ["Al", 0.0959, 0.2581, 0.5791], ["O", 0.6118, 0.1259, 0.445], ["O", 0.6311, 0.9391, 0.9141], ["O", 0.5386, 0.7295, 0.7311], ["O", 0.5736, 0.9657, 0.8245], ["O", 0.7324, 0.0721, 0.9604], ["O", 0.232, 0.5863, 0.5296], ["Ta", 0.5259, 0.8927, 0.8718], ["O", 0.3825, 0.8766, 0.6881], ["Al", 0.0217, 0.3062, 0.7967], ["O", 0.7499, 0.5726, 0.7351], ["O", 0.4154, 0.9524, 0.7621], ["O", 0.228, 0.8475, 0.8049], ["Ta", 0.8673, 0.6676, 0.8676], ["O", 0.9919, 0.2116, 0.6152], ["O", 0.453, 0.7652, 0.6171], ["O", 0.6105, 0.8634, 0.556], ["O", 0.9534, 0.6773, 0.657], ["O", 0.15, 0.3495, 0.822], ["O", 0.0222, 0.9028, 0.6084], ["O", 0.5251, 0.4803, 0.4781], ["O", 0.3947, 0.8565, 0.9759], ["Ta", 0.1676, 0.8255, 0.856], ["O", 0.1002, 0.0629, 0.6724], ["O", 0.386, 0.0569, 0.5203], ["O", 0.2499, 0.4792, 0.8996], ["Ta", 0.7416, 0.9832, 0.6835], ["Al", 0.2737, 0.9802, 0.7843], ["O", 0.8352, 0.8431, 0.6935], ["O", 0.8493, 0.8846, 0.9775], ["O", 0.5263, 0.1981, 0.9601], ["O", 0.5735, 0.5703, 0.6609], ["Al", 0.3698, 0.5217, 0.9335], ["O", 0.219, 0.1662, 0.8925], ["Ta", 0.198, 0.3362, 0.875], ["Ta", 0.2673, 0.0251, 0.4802], ["O", 0.1387, 0.1193, 0.971], ["O", 0.5289, 0.4557, 0.7419], ["Ta", 0.9825, 0.7702, 0.7048], ["Ta", 0.136, 0.6661, 0.4944], ["Al", 0.873, 0.5646, 0.7682], ["O", 0.207, 0.7239, 0.903], ["O", 0.6697, 0.0838, 0.5284], ["O", 0.2251, 0.9378, 0.9412], ["O", 0.3682, 0.9657, 0.4437], ["O", 0.4604, 0.9988, 0.5834], ["Al", 0.8783, 0.3057, 0.735], ["Al", 0.5842, 0.6286, 0.913], ["Ta", 0.6086, 0.1227, 0.9217], ["Ta", 0.9678, 0.3812, 0.4971], ["O", 0.1279, 0.9719, 0.8708], ["O", 0.1844, 0.6649, 0.6049], ["Al", 0.1321, 0.0497, 0.9198], ["O", 0.78, 0.4021, 0.6219], ["O", 0.3621, 0.8643, 0.8803], ["Ta", 0.0349, 0.7362, 0.6133], ["Al", 0.1231, 0.0188, 0.6227], ["O", 0.3509, 0.0723, 0.8209], ["Al", 0.5206, 0.3701, 0.8706], ["O", 0.2408, 0.5861, 0.9661], ["O", 0.382, 0.2933, 0.8671], ["O", 0.0941, 0.9901, 0.4672], ["O", 0.8432, 0.448, 0.5376], ["O", 0.4249, 0.6729, 0.9329], ["Ta", 0.4771, 0.4864, 0.5311], ["O", 0.1789, 0.066, 0.7569], ["Al", 0.4538, 0.6097, 0.6295], ["O", 0.883, 0.8639, 0.4446], ["Ta", 0.5977, 0.5838, 0.7158], ["O", 0.8249, 0.2372, 0.4826], ["Ta", 0.8499, 0.2598, 0.6382], ["O", 0.1363, 0.7922, 0.6732], ["O", 0.9972, 0.2498, 0.5351], ["O", 0.8405, 0.828, 0.8892], ["O", 0.7736, 0.0905, 0.8872], ["Al", 0.4879, 0.0545, 0.7932], ["O", 0.9469, 0.6536, 0.578], ["O", 0.9448, 0.218, 0.8311], ["O", 0.5575, 0.9101, 0.4871], ["O", 0.6177, 0.6476, 0.9681], ["O", 0.4692, 0.0677, 0.8931], ["O", 0.9285, 0.4161, 0.7716], ["O", 0.3465, 0.3745, 0.4377], ["O", 0.9092, 0.3175, 0.6853], ["O", 0.5065, 0.191, 0.7708], ["Ta", 0.8204, 0.141, 0.5291], ["Al", 0.2347, 0.5286, 0.5794], ["Ta", 0.6203, 0.7551, 0.5086], ["O", 0.1896, 0.1262, 0.5882], ["O", 0.751, 0.1335, 0.6533], ["O", 0.255, 0.926, 0.6145], ["O", 0.7854, 0.2337, 0.5745], ["O", 0.7878, 0.467, 0.9577], ["O", 0.0, 0.2177, 0.7531], ["Al", 0.7446, 0.3851, 0.5721], ["O", 0.0578, 0.3345, 0.8997], ["O", 0.2433, 0.7706, 0.4693], ["Al", 0.8782, 0.6022, 0.5359], ["O", 0.6035, 0.4218, 0.5572], ["O", 0.7562, 0.6871, 0.5296], ["Al", 0.0479, 0.936, 0.5156], ["O", 0.1287, 0.3827, 0.486], ["O", 0.7269, 0.3117, 0.7412], ["Al", 0.4923, 0.8771, 0.7247], ["O", 0.3588, 0.3715, 0.5239], ["O", 0.9232, 0.4021, 0.4444], ["O", 0.6178, 0.9703, 0.7191], ["O", 0.9198, 0.2604, 0.9593], ["Al", 0.3248, 0.8092, 0.9307], ["O", 0.0288, 0.9031, 0.7356], ["O", 0.9224, 0.0119, 0.5308], ["O", 0.8272, 0.369, 0.8821], ["O", 0.6225, 0.258, 0.8877], ["O", 0.9759, 0.0223, 0.9233], ["Al", 0.3046, 0.0178, 0.5705], ["O", 0.5065, 0.4868, 0.9049]]}, "definitions": "The barrier for holes is the channel's valence edge less the insulator's, and that for electrons is the insulator's conduction edge less the channel's. By our own rule, the glass's valence edge passes over one filled level for every 20 anions, which in oxides usually puts it 0.2 to 0.7 eV under the highest, and with nitrogen can put it further. Its conduction edge passes over up to as many empty levels that are spread over fewer than ten atoms.", "run_times": ["r²SCAN and HSE06 on the channel's crystal in our DFT code (8 atoms): 46 s on 16 vCPUs (Intel Xeon).", "melt, quench and vibrations of the glass with PET-MAD, 6 runs (108 atoms): 1,697 to 1,790 s each on 4 vCPUs (AMD EPYC).", "r²SCAN relaxation of the glass in our DFT code, 6 runs (108 atoms): 125 to 575 s each on 16 vCPUs (AMD EPYC).", "levels of the glass in our DFT code, once with HSE06 and twice with dielectric-dependent PBE0, 6 runs (108 atoms): 189 to 618 s each on 16 vCPUs (AMD EPYC, Intel Xeon).", "melt and quench of the insulator on the channel with PET-MAD, 10 runs (238 atoms): 614 to 1,431 s each on 16 vCPUs (AMD EPYC, Intel Xeon).", "r²SCAN relaxation of the stack in our DFT code, 10 runs (238 atoms): 242 to 661 s each on 16 vCPUs (AMD EPYC, Intel Xeon)."]}